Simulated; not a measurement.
{"formula": "Ge3As2P", "space_group": "C2/m", "property": "effective masses", "method": {"name": "r²SCAN+rVV10 without spin–orbit coupling or phonons, as the bare bands' conductivity masses, averaged over each edge's carriers at 300 K", "program": "The DFT code and BoltzTraP2 26.3.1", "known_error": "In our tests against HSE06 with spin–orbit coupling, r²SCAN's mean masses were 8% off for the electrons of 12 semiconductors and 13% off for the holes of nine, which were mostly too light."}, "notes": ["A carrier's mass is the harmonic mean over directions.", "The distance to the next band is the least at one k-point, among the states within 0.1 eV of the edge.", "Coordinates of k are in the reciprocal axes of the conventional cell."], "caution": "The crystal's structure or ground state is in some doubt; see the notes after the results.", "structure": {"cell": {"a": 15.874, "b": 3.732, "c": 9.545, "beta": 103.49}, "sites": [["Ge", "4i", 0.0688, 0, 0.0904], ["Ge", "4i", 0.2543, 0, 0.7103], ["Ge", "4i", 0.372, 0, 0.5839], ["As", "4i", 0.3417, 0, 0.9576], ["As", "4i", 0.3476, 0, 0.3211], ["P", "4i", 0.0402, 0, 0.3234]], "relaxed_in": "r²SCAN+rVV10", "starting_structure": "a calculated one from the Open Quantum Materials Database"}, "values": {"electron_mass_mₑ": 0.28, "electron_masses_by_direction_mₑ": {"at 6° from the normal to the ab plane": 0.21, "along b": 0.29, "at 6° from a": 0.45}, "electron_mass_within_layers_mₑ": 0.25, "electron_density_of_states_mass_mₑ": 0.41, "effective_density_of_conduction_states_at_300_K_per_cm3": 6.7e+18, "conduction_bottom_at": "zone-boundary point k = (1, 0, −0.5)", "distance_to_the_next_conduction_band_eV": 0.14, "hole_mass_mₑ": 0.4, "hole_masses_by_direction_mₑ": {"at 5° from a": 0.2, "along b": 0.46, "at 5° from the normal to the ab plane": 4.8}, "hole_mass_within_layers_mₑ": 0.59, "hole_density_of_states_mass_mₑ": 1.3, "effective_density_of_valence_states_at_300_K_per_cm3": 3.8e+19, "valence_top_at": "zone-boundary point k = (1, 0, −0.5)", "distance_to_the_next_valence_band_eV": 0.26}, "ground_state": {"method": "r²SCAN+rVV10", "program": "dft", "energy_above_hull_meV_per_atom": 5, "magnetic_order": "none"}, "notes_on_the_results": {"notes": ["The remaining notes are on the crystal's structure and ground state.", "At its size, the gap in r²SCAN+rVV10 is typically 20 to 40% too narrow, by our tests, and can be under half the real one."]}, "run_times": {"this_property": ["r²SCAN+rVV10 single point with band energies, 5 runs (12 atoms, 96 k-points): from 9 s (bands at 69 k-points) to 29 s (bands at 320 k-points) on 16 vCPUs (AMD EPYC), summing to 1.8 min.", "r²SCAN+rVV10 single point with band energies (12 atoms, 96 k-points, bands at 1 k-point): 13 s on 4 vCPUs (AMD EPYC).", "BoltzTraP2, band interpolation and Boltzmann transport (12 atoms, 5 bands, 558 irreducible k-points): 6 s on 4 vCPUs (AMD EPYC).", "Together these used 29 vCPU-minutes."]}}